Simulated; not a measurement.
{"formula": "Na3PdGa3O8", "space_group": "R-3m", "property": "electric field gradients and quadrupole couplings", "method": {"name": "r²SCAN", "program": "dft", "known_error": "In our tests on 74 crystals, 83 quadrupole couplings of various elements lay typically 10% from the measured ones, and within 25% four times in five, though small ones can be far off."}, "notes": ["The gradients are for atoms at rest. Vzz is the tensor's principal value of largest size. A coupling is the size of eQVzz/h, for the isotope's tabulated quadrupole moment Q (Stone, IAEA, INDC(NDS)-0833, 2021). A site's number counts its element's sites in the structure's order.", "The remaining notes are on the crystal's structure and ground state.", "In our tests on compounds of Rh, Ir, Pd, Pt or Au with oxygen or a halogen, the gap in r²SCAN was typically 30 to 50% narrower than HSE06's, which may itself be too wide."], "values": {"sites": {"Na": {"Vzz_1e21_V_per_m2": -1.1, "asymmetry": 0.42, "isotope": "23Na", "quadrupole_coupling_size_MHz": 2.78, "highest_NQR_line_MHz": 1.43}, "Pd": {"Vzz_1e21_V_per_m2": null}, "Ga": {"Vzz_1e21_V_per_m2": 2.94, "asymmetry": 0.12, "Vzz_axis": "at 56° to its shortest bond (to O)", "isotope": "69Ga", "quadrupole_coupling_size_MHz": 12.2, "highest_NQR_line_MHz": 6.1}, "O1": {"Vzz_1e21_V_per_m2": -2.56, "asymmetry": 0.0, "isotope": "17O", "quadrupole_coupling_size_MHz": 1.58, "highest_NQR_line_MHz": 0.475}, "O2": {"Vzz_1e21_V_per_m2": 8.42, "asymmetry": 0.46, "isotope": "17O", "quadrupole_coupling_size_MHz": 5.21, "highest_NQR_line_MHz": 1.51}}}, "structure": {"cell": {"a": 5.958, "c": 16.108}, "sites": [["Na", "9d", 0.5, 0, 0.5], ["Pd", "3a", 0, 0, 0], ["Ga", "9e", 0.5, 0, 0], ["O", "6c", 0, 0, 0.2678], ["O", "18h", 0.1666, 0.8334, 0.0642]], "relaxed_in": "r²SCAN", "starting_structure": "a calculated one from the Alexandria database"}, "ground_state": {"method": "r²SCAN", "program": "dft", "energy_above_hull_meV_per_atom": 0, "magnetic_order": "none"}, "notes_on_the_results": {"notes": ["In 10²¹ V/m², Vzz comes out as −1.48 (asymmetry 0.00) at Pd. That isn't given as a value, since it's what is left of large parts that cancel, on which our codes have disagreed.", "Among the atoms of Ga, Vzz lies along 3 different directions.", "By Löwdin's projections, Ga's p orbital along the axis of Vzz holds 0.43 electrons, and the two across it 0.44 each on average. These counts move charge from anions to cations, so they compare only between sites with like neighbours, and to about 0.03 electron. In our tests an imbalance of under 0.2 electron followed the gradient poorly."]}, "run_times": {"this_property": ["r²SCAN single point with electric field gradients (15 atoms, 245 k-points): 14 s on 4 vCPUs (Intel Xeon).", "r²SCAN single point (15 atoms, 245 k-points): 18 s on 4 vCPUs (Intel Xeon).", "Together these used 2.1 vCPU-minutes."]}}